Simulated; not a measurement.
{"formula": "GaSbS3", "space_group": "P2_1/c", "property": "refractive index and optical absorption", "method": {"name": "r²SCAN+rVV10 by independent particles, moved to HSE06's gap, without excitons, local fields, phonons or spin–orbit coupling", "program": "dft", "known_error": "In our tests on 54 crystals with direct gaps over 1.2 eV, it missed the refractive index measured below the gap by 3% on average, while Abbe numbers were about a quarter too high, and absorption near the edge was often only half the measured."}, "notes": ["Local fields would lower the index and the absorption most for light polarised perpendicular to its chains. If p, d or f levels of Sb form a band edge, spin–orbit coupling mixes them, which can brighten a weak or forbidden transition, though not one that parity forbids, and can shrink the spread between polarisations.", "The onsets share the error of HSE06's gap. In our tests on 150 semiconductors to which it gave 1 to 4 eV, HSE06 missed the measured gap by 0.3 eV on average, and was up to about 1 eV too narrow in ionic ones.", "Coordinates of k are in the reciprocal axes of the conventional cell.", "The remaining notes are on the crystal's structure and ground state.", "The gap in r²SCAN+rVV10 is typically 20 to 30% too narrow, by our tests."], "caution": "The crystal's structure or ground state is in some doubt; see the notes after the results.", "values": {"refractive_index_at_long_wavelengths": 2.7, "electronic_permittivity": 7.31, "refractive_index_at_589_nm": 2.95, "refractive_index_at_589_nm_by_polarisation": {"nearly perpendicular to the ab plane": 2.83, "along b": 2.94, "at 5° from a": 3.07}, "birefringence_at_long_wavelengths": 0.178, "birefringence_at_589_nm": 0.243, "abbe_number": null, "onset_of_direct_absorption_at_1_per_μm_eV": 2.88, "onset_above_band_gap_eV": 0.2, "onset_of_direct_absorption_at_10_per_μm_eV": 3.13, "direct_absorption_at_589_nm_per_μm": 0, "efficiency_of_an_ideal_solar_cell_0.5_μm_thick_by_direct_absorption_percent": 5.8}, "structure": {"cell": {"a": 8.547, "b": 6.133, "c": 10.462, "beta": 117.97}, "sites": [["Ga", "4e", 0.0899, 0.2412, 0.0622], ["Sb", "4e", 0.2882, 0.7271, 0.7732], ["S", "4e", 0.0252, 0.0754, 0.8446], ["S", "4e", 0.195, 0.5977, 0.0273], ["S", "4e", 0.367, 0.1452, 0.2378]], "relaxed_in": "r²SCAN+rVV10", "starting_structure": "a calculated one from the Alexandria database"}, "ground_state": {"method": "r²SCAN+rVV10", "program": "dft", "energy_above_hull_meV_per_atom": 79, "magnetic_order": "none"}, "notes_on_the_results": {"notes": ["Every transition is moved up by 0.54 eV, which makes the least direct gap 2.73 eV, as in HSE06. The band gap in HSE06 is 2.68 eV, and without phonons nothing is absorbed between the two.", "The transition across r²SCAN+rVV10's least direct gap, at a point near k = (0.12, 0.02, −0.24), is forbidden or nearly so: its Kane energy 2|p|²/m is under 0.01 eV. The first transition at that point whose mean Kane energy is 1 eV or more lies 0.77 eV higher.", "Some polarisation reaches 1 per μm at 2.84 eV, and at 2.95 eV all of them do, a spread of 0.10 eV. The first polarisation lies at 29° from c and the last at 39° from c, 68° apart.", "Up to 10 eV, the mean ε₂, smoothed by 0.1 eV, has a peak of 11 at 5.2 eV.", "The mean index rises by 0.2418 from 656 to 486 nm, for an Abbe number of 8.1, which doesn't count, since the crystal absorbs at or near those wavelengths.", "Sunlight (AM1.5G) offers 4.2 mA/cm² above the band gap of 2.68 eV, of which a film 500 nm thick on a mirror, with no reflection at its front, absorbs 2.7. With only the radiative loss of a perfect absorber with that gap, a film's efficiency would be 5.8%.", "The remaining notes are on the crystal's structure and ground state.", "Another structure of this formula, one built by analogy with a form of InSbS₃, in space group Pnma, lies 45 meV per atom below the crystal."]}, "run_times": {"this_property": ["HSE06 single point with band energies (20 atoms, 24 k-points, bands at 10 k-points): 27 s on 32 vCPUs (AMD EPYC).", "r²SCAN+rVV10 single point with independent-particle optics (20 atoms, 36 k-points, 18-point k-mesh for the optics, 181 bands, k·p interpolation between the k-points): 24 s on 16 vCPUs (AMD EPYC).", "r²SCAN+rVV10 single point with independent-particle optics (20 atoms, 36 k-points, 1 k-point for the optics, 35 empty bands): 20 s on 16 vCPUs (AMD EPYC).", "Together these used 26 vCPU-minutes."]}}